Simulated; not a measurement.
{"what": "Modifying a surface, as before an etch: added F, on bare Au(111)", "coverage": "12 F atoms in the cell, which is 13.7 per nm², or 1 for each (1×1) cell of the unreconstructed face", "series": "The coverage changes, through 1, 3, 4, 6, 9, 12, 18 and 24 in the cell.", "method": "Plane-wave PAW DFT in our DFT code, with a smooth cutoff centred on 570 eV, a shifted 4×4 mesh, a dipole correction, and Gaussian smearing of 0.2 eV, extrapolated to zero. Slabs and gases were relaxed in r²SCAN+rVV10. RPBE and rev-vdW-DF2 are single points on the r²SCAN+rVV10 structures and lattice, and of those only rev-vdW-DF2 has dispersion. The cell keeps the untreated lattice, so a modified layer can be strained. Energies have no zero-point, thermal or spin–orbit terms, and none is a barrier. Each slab's energy had a search for lower electronic states, spin-polarised ones included. Each gas is the lowest of a few shapes, in each functional's own lowest spin, which needn't be the measured ground state.", "starting_surface": "Au₆₀, over 87.4 Å². The slab was cut from the bulk crystal, with 5 atomic layers. The lowest 2 are held at the bulk's places. It lacks any reconstruction that needs a larger cell or another number of atoms, which the real clean face can have.", "search": "Basin hopping with short anneals, on the learned potentials PET-MAD-XS and PET-MAD-S (1.6), which have no spin, tried 18,332 structures, with the added atoms on the surface, in its bonds and beneath it. From the lowest, 400 more were tried on another learned potential. In at least one round the lowest there didn't count, as part of its layer had come off or stood too high. The lowest structures on like materials, at a lower coverage (repeated at other sites) and with other added elements were also tried here, first on a learned potential. The surface's own atoms could move, but none was added or lost. A structure didn't count if a molecule had come off, if two like added atoms had bonded, if one lay among the held atoms, or if it stood over 6 Å above the starting top. DFT calculated 20 of them and relaxed 16, with PET-MAD-S choosing the optimiser's steps. DFT ranked them without spin, apart from the few that had a search for lower states. The lowest in this cell needn't be the real surface's form, nor one that it can reach.", "known_errors": "This kind's check against measurements passed for structures, and missed for energies and levels. In r²SCAN+rVV10, 25 bond lengths of adatoms on metals, Si and Ge were off by a mean 1.3% (0.03 Å), and the commonest site was right in all 30 layers, though for I on Ni(100) the lowest structure was a rebuilt one, and not the measured overlayer. It overbound H, O, Cl and I on metals by a mean 12% of the bond to the free atom (0.41 eV in 14 cases, against a mark of 8%), and by 28% in the four with a halogen. On those 14, rev-vdW-DF2 erred by 12% and RPBE by 5%. They take the lowest calculated coverage, which can be below the measured one. In r²SCAN+rVV10, eight changes of a work function, ionisation energy or electron affinity were off by a mean 38% (0.51 eV, against a mark of 25%), and 11 of 12 measured signs were right. The largest error was 87% (2.6 eV), for O on diamond, where the search found a rebuilt layer that the real surface needn't have. Against nine measured enthalpies of reactions among main-group gases, the bare electronic energies were off by a mean 2% (0.16 eV) in r²SCAN+rVV10, 8% in RPBE, 5% in rev-vdW-DF2 and 2% in HSE06. Against four of tungsten's fluorides, which also lack spin–orbit coupling, r²SCAN+rVV10 overbound by a mean 7% (0.9 eV). Removal energies haven't been checked against measurements, and aren't etch rates. They can jump by several eV between coverages, with how well the hole heals. Of about 1,600 whose remaining atoms another calculation also reached, a fifth were over 10% lower with the rest in its lowest known form. RPBE's removal energies can be far below the others'. In one test each on Si, TiN and HfO₂, relaxing the slabs in RPBE at its own volume raised them by 1, 5 and 19% (up to 0.65 eV), which closed under a fifth of that difference. A second search, twice as hard and from another seed, ended over 0.05 eV a cell above or below the first in 3 of 78 plain overlayers, and in 33 of 76 rebuilt layers. Those 33 differed by a median 3% of the mean reaction energy (0.04 eV), and four by over 10%. On the same structures and one k-point, VASP differed from our DFT code by a mean 0.7% in both 173 reaction energies (0.01 eV) and 100 removal energies (0.03 eV). Lower structures can still have been missed. A rebuilt layer's shift of levels depends on the structure that its search ended in, which all the methods share. In 76 such layers a second search moved it by a mean 22% (0.24 eV) in r²SCAN+rVV10, and by up to 2 eV, with a change of sign. It moved 78 plain overlayers' shifts by a mean 4%, and seven of those by 0.05 to 0.5 eV.", "lowest_structure_in_r²SCAN+rVV10": "Back bonds broken in the cell: 19. Added atoms that lie beneath a neighbour: 1. Atoms other than H, N, O, S and halogens that lie over 1.2 Å from the starting places that they best match: 3 Au (up to 2.3 Å; 3 lifted by over 1.5 Å, and at most 2.2). DFT also reached a lower structure, which doesn't count, as AuF₄ had come off it. The lowest that doesn't count lies 0.08 eV a cell below this one (under 1% of the first reaction's size).", "reaction_energies_eV (negative is downhill)": [{"reaction": "1/2 F₂(g) → F(surface)", "mean_from_the_starting_surface": {"r²SCAN+rVV10": -1.78, "RPBE": -1.3, "rev-vdW-DF2": -1.57}, "methods_on_its_sign": "they agree", "mean_from_9_to_12_in_the_cell": {"r²SCAN+rVV10": -1.67, "RPBE": -1.24, "rev-vdW-DF2": -1.49}}, {"reaction": "F(g) → F(surface)", "mean_from_the_starting_surface": {"r²SCAN+rVV10": -2.64, "RPBE": -2.28, "rev-vdW-DF2": -2.75}, "methods_on_its_sign": "they agree"}, {"reaction": "HF(g) → F(surface) + 1/2 H₂(g)", "mean_from_the_starting_surface": {"r²SCAN+rVV10": 1.03, "RPBE": 1.39, "rev-vdW-DF2": 1.14}, "methods_on_its_sign": "they agree"}], "taking_off_an_atom": {"about": "The energy to take one atom of the surface into the gas, alone or with ligands from within 5 Å. PET-MAD-S ranked up to 12 unlike atoms that have enough within that reach, mostly with only their own and the nearest others, and DFT relaxed what the easiest of those left behind. That had no further search, so each value is an upper bound on its reaction's energy in this cell. A lone atom was taken from a modified site. Bonds and moves are net changes, since a like atom can drop into the hole. Only these products were tried.", "from_this_surface": [{"leaves_as": "AuF(g)", "its_unpaired_electrons_in_r²SCAN+rVV10": 0, "energy_eV": {"r²SCAN+rVV10": 3.4, "RPBE": 1.67, "rev-vdW-DF2": 2.83}, "methods_on_the_sign": "they agree", "bonds_cut": {"Au–Au": 2, "Au–F": 2}, "net_bonds_gained_by_the_rest": {"Au–F": 1}, "its_ligands": "It had 1 of its 1 ligand already.", "atoms_tried": 12, "largest_move_of_the_rest_Å": 1.53}, {"leaves_as": "AuF₃(g)", "its_unpaired_electrons_in_r²SCAN+rVV10": 0, "energy_eV": {"r²SCAN+rVV10": 3.17, "RPBE": 1.25, "rev-vdW-DF2": 2.58}, "methods_on_the_sign": "they agree", "bonds_cut": {"Au–Au": 1, "Au–F": 1}, "net_bonds_gained_by_the_rest": {"Au–F": 2}, "its_ligands": "It had 3 of its 3 ligands already.", "atoms_tried": 12, "largest_move_of_the_rest_Å": 1.71}], "from_the_starting_surface": [{"leaves_as": "Au(g)", "its_unpaired_electrons_in_r²SCAN+rVV10": 1, "energy_eV": {"r²SCAN+rVV10": 4.62, "RPBE": 3.02, "rev-vdW-DF2": 4.09}, "methods_on_the_sign": "they agree", "bonds_cut": {"Au–Au": 9}, "atoms_tried": 1, "largest_move_of_the_rest_Å": 0.1}], "gave_no_value": ["AuF₄"]}, "the_modified_layer": {"about": "All in r²SCAN+rVV10, as means over each group. For the surface's own atoms, two numbers are the values before and after the modification. Bonds are judged by distance. A back bond joins two of the starting surface's atoms, other than H and terminal groups, and counts as broken once it's 25% longer or another atom has gone into it. ICOHP (more negative for a stronger covalent bond, and not a bond energy) and the bond order ICOBI come from our DFT code's own, still provisional projection, and compare only between bonds of the same elements. Bader's charges are left out where their basins are in doubt. Löwdin's depend on the projection, and show only trends.", "added_atoms": [{"atoms": "6 F, bonded to 1 Au", "height_over_those_Å": 0.54, "Bader_charge_e": -0.58, "Löwdin_charge_e": -0.55, "F–Au": {"length_Å": 2.027, "range_Å": [1.89, 2.51], "ICOHP_eV": -2.86, "ICOBI": 0.39}}, {"atoms": "5 F, bonded to 2 Au", "height_over_those_Å": 1.11, "Bader_charge_e": -0.58, "Löwdin_charge_e": -0.55, "F–Au": {"length_Å": 2.168, "range_Å": [1.94, 2.43], "ICOHP_eV": -1.77, "ICOBI": 0.24}}, {"atoms": "1 F, bonded to 1 Au, with at least one of those over 0.6 Å above it", "height_over_those_Å": -1.57, "Bader_charge_e": -0.63, "Löwdin_charge_e": -0.58, "F–Au": {"length_Å": 1.961, "ICOHP_eV": -2.89, "ICOBI": 0.35}}], "lowest_and_highest_added_atom_over_the_starting_top_Å": [-0.49, 3.71], "mean_distance_to_the_nearest_like_added_atom_Å": {"F": 2.78}, "the_surface's_atoms": [{"atoms": "7 Au, bonded to 1 F of the added atoms", "rise_Å": -0.13, "Bader_charge_e": [-0.03, 0.25], "change_of_Löwdin_charge_e": 0.24, "back_bonds_an_atom": {"before": 9.4, "kept": 8.4, "broken": 1.0}, "kept_back_bonds": {"to": "Au", "length_Å": [2.906, 2.917], "ICOHP_eV": [-0.67, -0.68], "ICOBI": [0.103, 0.112]}}, {"atoms": "1 lifted Au, bonded to 2 F of the added atoms", "rise_Å": 1.75, "Bader_charge_e": [-0.04, 0.75], "change_of_Löwdin_charge_e": 0.65, "back_bonds_an_atom": {"before": 9.0, "kept": 3.0, "broken": 6.0}, "kept_back_bonds": {"to": "Au", "length_Å": [2.9, 3.074], "ICOHP_eV": [-0.74, -0.47], "ICOBI": [0.121, 0.094]}}, {"atoms": "2 lifted Au, bonded to 4 F of the added atoms", "rise_Å": 2.11, "Bader_charge_e": [-0.04, 1.5], "change_of_Löwdin_charge_e": 1.41, "back_bonds_an_atom": {"before": 9.0, "kept": 2.5, "broken": 6.5}, "kept_back_bonds": {"to": "Au", "length_Å": [2.899, 3.426], "ICOHP_eV": [-0.74, -0.09], "ICOBI": [0.121, 0.015]}}], "broken_back_bonds_in_the_cell": 19}, "levels_eV": {"work_function_before_and_after": {"r²SCAN+rVV10": [5.27, 7.25], "RPBE": [4.99, 6.92], "rev-vdW-DF2": [5.44, 7.31]}, "its_change": {"r²SCAN+rVV10": 1.98, "RPBE": 1.93, "rev-vdW-DF2": 1.87}}, "other_structures": {"others_that_r²SCAN+rVV10_relaxed_to_within_0.01_to_0.2_eV_a_cell": 2, "some_with_other_sites_or_bonds (which needn't be the next lowest)": [{"r²SCAN+rVV10_energy_above_this_one_eV_a_cell": 0.06, "added_atoms": "6 F bonded to 2 Au; 5 F bonded to 1 Au; 1 F bonded to 1 Au, with at least one of those over 0.6 Å above it. Broken bonds of the surface's own: 24. New ones: 2."}, {"r²SCAN+rVV10_energy_above_this_one_eV_a_cell": 4.65, "added_atoms": "12 F bonded to 3 Au, in an fcc hollow. Broken bonds of the surface's own: 0."}]}, "structure": {"about": "Relaxed in r²SCAN+rVV10, in Cartesian Å, and without its 36 deepest atoms.", "cell": [[10.044, 0.0, 0.0], [-5.022, 8.698, 0.0], [0.0, 0.0, 29.0]], "added": ["F 7.38 4.45 15.18", "F -1.40 6.35 13.64", "F 8.40 2.48 13.57", "F 1.69 2.64 13.57", "F 2.44 8.36 13.52", "F 2.85 5.69 13.50", "F 5.61 6.12 13.40", "F 0.13 0.12 13.37", "F 4.78 0.22 12.99", "F 5.19 3.23 12.81", "F -0.38 4.39 12.08", "F 4.34 7.34 10.99"], "others": ["Au -1.55 4.42 13.66", "Au 4.02 7.24 13.51", "Au 3.21 1.41 13.23", "Au -0.81 1.51 11.39", "Au -0.83 7.21 11.38", "Au -3.24 8.69 11.37", "Au -3.34 5.82 11.35", "Au 6.78 2.92 11.34", "Au 6.70 0.09 11.34", "Au 1.67 5.86 11.31", "Au 4.07 4.40 11.30", "Au 1.67 2.92 11.28", "Au -1.65 5.75 9.16", "Au -1.66 2.92 9.14", "Au 5.82 1.46 9.10", "Au 3.38 0.01 9.10", "Au 0.82 4.34 9.08", "Au 8.35 0.02 9.08", "Au 0.83 7.26 9.07", "Au 5.85 4.35 9.07", "Au 3.35 2.85 9.07", "Au 0.82 1.42 9.06", "Au 3.35 5.78 9.04", "Au -4.13 7.26 9.04"]}, "run_times": ["r²SCAN+rVV10 relaxation of the starting surface in our DFT code, with other functionals' single points (60 atoms): 2,122 s on 16 vCPUs (Intel Xeon).", "r²SCAN+rVV10 relaxations of a gas in our DFT code, with other functionals' single points, 7 runs (1 to 4 atoms): 29 to 3,376 s each on 8 vCPUs (AMD EPYC, AMD EPYC 9755).", "relaxations with the treatment undone, on the learned potential PET-MAD-S (1.6): 23 s on 32 vCPUs (AMD EPYC).", "r²SCAN+rVV10 relaxations of the surfaces that products leave behind, in our DFT code, with other functionals' single points, 3 runs (59 to 68 atoms): 135 to 2,015 s each on 32 vCPUs (AMD EPYC).", "basin hopping on the learned potentials PET-MAD-XS and PET-MAD-S (1.6), 2 runs (72 atoms): 1,381 to 2,108 s each on 16 vCPUs (AMD EPYC, Intel Xeon).", "random changes to structures, with no calculation, 2 runs: 5 s each on 4 vCPUs (AMD EPYC).", "relaxations with a learned potential, and not DFT, 5 runs (72 atoms): 2 to 27 s each on one shared H100.", "r²SCAN+rVV10 relaxations of a coverage's candidates in our DFT code, with other functionals' single points (72 atoms): 6,486 s on 32 vCPUs (AMD EPYC)."]}